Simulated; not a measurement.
{"title": "Selective deposition: the packing of a layer of SiMe₂(nBu)(NMe₂) [butyl(dimethylamino)dimethylsilane] on bare Ru(0001)", "series": [{"series": "Selective deposition: a layer of SiMe₂(nBu)(NMe₂) [butyl(dimethylamino)dimethylsilane] on each surface", "what_changes": "the surface"}, {"series": "Selective deposition: a layer of each inhibitor on bare Ru(0001)", "what_changes": "the inhibitor"}], "layer": "a layer of SiC₈H₂₀N from SiMe₂(nBu)(NMe₂), held by C–Ru and N–Ru bonds", "equation": "SiMe₂(nBu)(NMe₂) → SiC₈H₂₀N* + ½ H₂", "notation": "A star marks what is bound to the surface.", "method": {"slab": "The slab was cut from the bulk crystal, with 4 atomic layers. The lowest 2 are held at the bulk's places. Its pattern was then repeated in a wider cell. For this record DFT relaxed all but the 50 held atoms of the slab's 100 (Ru₁₀₀), in a periodic cell of 13.49 by 13.49 Å at 120° (1.57 nm²) that is 27.5 Å high.", "dft": "Plane-wave PAW DFT, with a cutoff of 510 eV (around which the plane waves fade out), a 2×2 mesh of k-points shifted from Γ by 0.5 and 0.5 of a step, Gaussian smearing of 0.2 eV and a dipole correction. Each gas is one molecule in a box, at the same cutoff. Structures were converged on r²SCAN+rVV10's own forces, nearly always to 0.04 eV/Å, and to 0.1 unless a doubt says otherwise, by our optimiser, in which a learned potential only chooses the next point. Each energy is then a single point with a search for lower electronic states, magnetic ones included. The values in optB88-vdW, rev-vdW-DF2 and RPBE are such single points on r²SCAN+rVV10's structures, and not those methods' own minima or saddles. RPBE has no dispersion term, so can put a state that dispersion binds, as it does a large adsorbed molecule, far too high.", "form": "Its form is the product of a first reaction on the clean face: scission of one of its C–H bonds. Our rule on r²SCAN+rVV10's rates picked it as the likeliest to last, of the forms that were calculated. The hydrogen that it leaves on the face is taken to go as H₂, with no barrier calculated. The fragment may well go on to lose more, which this layer leaves out.", "search": "Molecules were added one at a time, from 405 starts in all, which the potential PET-MAD (PET-MAD-S 1.6, learned from r²SCAN without spin), with D3(BJ) added, relaxed and ranked. The molecules could change their sites, and evenly spaced starts were tried too. The best were also annealed from 450 K with a second learned potential. At each listed coverage DFT took a few steps from the best few of each search, and relaxed the lowest. A lower packing may exist.", "lower_forms": "In r²SCAN+rVV10, a start from the packing of an inhibitor with other tails found the cell with 4 molecules 0.27 eV lower. DFT relaxed each such form, in which molecules or protons have moved, and perhaps some of the face's own atoms and bonds. The energies below are the lowest forms', but the structures, their other properties and the run times are the first search's."}, "known_errors": ["This method's transition states missed our check against measurements: r²SCAN+rVV10 put 18 of 19, mostly of small molecules on silicon and metals, lower against the gas than experiments do, and was off by 0.38 eV on average (76% of their mean size, or 3.7 decades in a rate at 250 °C), and rev-vdW-DF2 by 0.30 eV (59%). A second check judged r²SCAN+rVV10's mean errors by pass marks that we fixed beforehand. Its measurements are mostly of small molecules, and its desorptions mostly of weakly bound ones, near 200 K. The 55 free-energy barriers to desorption from metals were 22% off, mostly too high, which passes, but is no better than guessing one value for all (rev-vdW-DF2 was 30% off, mostly too low, and misses). Without Au and Ag r²SCAN+rVV10's error is 32%, which would miss. The 31 on bare oxides and graphite were 18% off, which passes (rev-vdW-DF2 was 29% off, and misses). The 20 prefactors of desorption were 1.5 decades off, mostly too high, which only just passes, but is no better than guessing one value for all. The 16 free-energy barriers to a first reaction on metals were 26% off, mostly too low, which misses (rev-vdW-DF2 was 26% off, mostly too low, and misses). The 14 free-energy barriers to a layer's decomposition on metals were 51% off, mostly too high, which misses, and is no better than guessing one value for all (rev-vdW-DF2 was 50% off, and misses). The worst was four times too high, in a perfect layer that left its fragments no free site, and 3 more layers gave no value. The 10 chances that a precursor reacts at a collision were 4.2 decades off, too high in 8, which misses, and is no better than guessing one value for all (rev-vdW-DF2 was 4.0 decades off, too high in 8, and misses). About half of those references are our estimates from the dose that saturates a face, whereas the calculation is for its best site. The 12 chances that H₂ or CH₄ reacts at a collision with a metal were 1.6 decades off, too high in 12, which passes (rev-vdW-DF2 was 1.0 decades off, too high in 10, and passes). The 43 full layers' densities were 27% off, which misses. On metals the outcome was right for 42 of 43 molecules that react on heating, and 18 of 27 that leave whole, which misses. Another 5 of its slowest cases hadn't ended. No rate was checked for a precursor of Mo, Ru or Hf, on a native oxide, or for any precursor on a layer.", "Of 30 random early layers that were searched again, twice as hard and from another seed, 28 (nine on conductors) were compared in r²SCAN+rVV10, as the other two had since been given another form. The full layer's count changed in 10 (36%), by one molecule in seven and by two in three, so its density is rough. At the same coverage the mean energy of adding moved by 0.05 eV on average (4% of its mean size), either way. The first molecule's moved by over 0.1 eV in five, and by 0.69 eV (32%) at most.", "Every molecule takes one form, that of the first on the clean face, and counts only if it lies about as close to the face as that. Later reactions, such as further bonds to the face or cross-links, are left out, as are the barriers to adding each molecule. The cell holds a whole number of molecules, so the density comes in steps of 0.63 per nm². A real layer has disorder and gaps that so small a cell can't show.", "Energies are electronic ones, extrapolated to no smearing, with no zero-point, thermal or entropy terms and no spin–orbit coupling. They hold for this slab and coverage, and the slab's size wasn't varied for this case.", "These are calculated steps on ideal slabs, and no forecast of whether or where a film grows, even where the methods agree. A rule that we built on such steps called 22 of 50 published cases of selective deposition rightly (44%), where always saying “no selectivity” gets 25."], "coverages": {"about": "An energy of adding is the equation's, for each molecule that was added since the row before, and is negative where that is favourable. Heights are those of each molecule's top atom above the clean face's four highest heavy atoms. The hidden share and the widest opening (a circle's diameter) are of the molecules' van der Waals spheres, seen from straight above. The spacing is the mean distance to the nearest molecule's foot. Charges are Bader's, for each molecule's largest fragment. All but the energies are r²SCAN+rVV10's.", "in_order": [{"molecules": 0, "per_nm2": 0.0, "dipole_e_Å": 0.04, "work_function_eV": 5.14}, {"molecules": 1, "per_nm2": 0.6, "energy_of_adding_eV": {"r²SCAN+rVV10": -1.97, "rev-vdW-DF2": -1.59, "optB88-vdW": -1.58, "RPBE": 0.8}, "bonds_to_the_face": {"C–Ru": {"for_each_molecule": 3.0, "mean_Å": 2.31}, "N–Ru": {"for_each_molecule": 1.0, "mean_Å": 2.3}}, "heights_Å": [5.4], "spacing_Å": 13.5, "hidden_share": 0.37, "widest_opening_Å": 7.8, "charge_e": -0.32, "dipole_e_Å": 0.99, "work_function_eV": 4.05}, {"molecules": 2, "per_nm2": 1.3, "bonds_to_the_face": {"C–Ru": {"for_each_molecule": 1.0, "mean_Å": 2.14}, "N–Ru": {"for_each_molecule": 1.0, "mean_Å": 2.29}}, "heights_Å": [5.4, 5.4], "spacing_Å": 4.9, "hidden_share": 0.75, "widest_opening_Å": 3.3, "charge_e": -0.34, "dipole_e_Å": 1.5, "work_function_eV": 3.44}, {"molecules": 3, "per_nm2": 1.9, "is": "the full layer", "bonds_to_the_face": {"C–Ru": {"for_each_molecule": 2.7, "mean_Å": 2.29}, "N–Ru": {"for_each_molecule": 1.0, "mean_Å": 2.35}}, "heights_Å": [6.8, 7.2, 8.0], "spacing_Å": 7.0, "hidden_share": 0.91, "widest_opening_Å": 1.8, "charge_e": -0.38, "dipole_e_Å": 1.83, "work_function_eV": 3.06}, {"molecules": 4, "per_nm2": 2.5, "is": "one more than the full layer", "bonds_to_the_face": {"C–Ru": {"for_each_molecule": 2.8, "mean_Å": 2.29}, "Si–Ru": {"for_each_molecule": 0.2, "mean_Å": 3.01}, "N–Ru": {"for_each_molecule": 0.5, "mean_Å": 2.37}}, "heights_Å": [7.8, 7.9, 8.4, 8.7], "spacing_Å": 5.8, "hidden_share": 0.99, "widest_opening_Å": 1.0, "charge_e": -0.39, "dipole_e_Å": 1.79, "work_function_eV": 3.1}]}, "full_layer": {"criterion": "By our own criterion the layer is full once further molecules would each gain over 1.4 eV less than the first, on average. That is, roughly and within bounds of our own, how much more weakly a molecule could bind and still be taken up and stay at 200 °C.", "molecules": 3, "per_nm2": 1.9, "count_by_each_method_among_the_listed_coverages": {"r²SCAN+rVV10": 3, "rev-vdW-DF2": 3, "optB88-vdW": 3, "RPBE": 3}}, "values": [{"quantity": "the energy of adding the first molecule", "eV": {"r²SCAN+rVV10": -1.97, "rev-vdW-DF2": -1.59, "optB88-vdW": -1.58, "RPBE": 0.8}, "agreement": "The slab's 3 methods with dispersion agree on the sign, and span 0.39 eV, or 20% of r²SCAN+rVV10's value. RPBE, without dispersion, has the opposite sign to r²SCAN+rVV10."}, {"quantity": "the mean energy of adding a molecule, up to the full layer", "eV": {"r²SCAN+rVV10": -1.54, "rev-vdW-DF2": -1.23, "optB88-vdW": -1.28, "RPBE": 1.16}, "agreement": "The slab's 3 methods with dispersion agree on the sign, and span 0.31 eV, or 20% of r²SCAN+rVV10's value. RPBE, without dispersion, has the opposite sign to r²SCAN+rVV10."}], "notes": ["On a 3×3 mesh of k-points, r²SCAN+rVV10 moves the first molecule's energy by +0.02 eV (1%).", "On a 3×3 mesh of k-points, r²SCAN+rVV10 moves the full layer's mean energy by +0.02 eV (1%)."], "structure": {"about": "The full layer as r²SCAN+rVV10 relaxed it, in Å, without the hydrogens on carbon. The vacuum lies along +z.", "cell_in_the_plane": [[13.49, 0.0], [-6.74, 11.68]], "molecules": ["Si 6.11 3.75 15.28; C 6.84 3.31 16.97; C 6.70 2.51 14.02; C 1.58 4.85 18.18; C 2.21 4.15 16.98; C 3.69 4.48 16.81; C 4.25 3.88 15.53; C 6.21 6.44 15.43; N 6.88 5.30 14.78; C 8.30 5.37 15.21", "Si 12.67 -0.76 15.33; C 14.48 -0.78 15.79; C 12.13 -1.99 14.06; C 11.61 -4.16 19.38; C 11.31 -2.77 18.83; C 12.00 -2.51 17.49; C 11.72 -1.11 16.93; C 10.81 1.25 15.21; N 12.16 0.89 14.75; C 13.08 1.94 15.26", "Si 12.30 9.03 15.34; C 11.44 8.28 16.84; C 11.00 9.23 14.03; C 10.75 12.50 18.42; C 11.92 11.66 17.92; C 11.98 11.58 16.40; C 13.08 10.63 15.89; C 14.87 8.14 15.28; N 13.52 7.81 14.75; C 13.20 6.44 15.21"], "atoms_of_the_face_that_they_are_bonded_to": "Ru 12.14 0.82 12.40; Ru 6.73 0.76 12.30; Ru 8.10 3.07 12.29; Ru 5.44 3.07 12.33; Ru 6.75 5.46 12.42; Ru 0.04 7.78 12.41; Ru -2.73 7.78 12.29; Ru 6.69 10.11 12.36; Ru 4.03 10.10 12.30; Ru -1.40 10.08 12.35; Ru -4.05 10.13 12.30"}, "run_times": ["search for a layer's packing with the learned potential PET-MAD and D3(BJ), 5 runs (130 to 250 atoms): 481 to 1,383 s each on 32 vCPUs (AMD EPYC, Intel Xeon).", "r²SCAN+rVV10 relaxation, with the learned potential PET-MAD choosing the steps, 3 runs (100 to 160 atoms): 84 to 1,371 s each on 16 vCPUs (AMD EPYC, Intel Xeon).", "r²SCAN+rVV10 single point, with a search for lower electronic states, 7 runs (100 to 220 atoms): 1,053 to 6,336 s each on 16 vCPUs (AMD EPYC, Intel Xeon).", "anneals by molecular dynamics, and relaxations with a learned potential, and not DFT, 4 runs (130 to 220 atoms): 58 to 146 s each on one shared H100.", "r²SCAN+rVV10 start of a relaxation, with the learned potential PET-MAD choosing the steps, 20 runs (130 to 220 atoms): 213 to 1,651 s each on 16 vCPUs (AMD EPYC, Intel Xeon).", "r²SCAN+rVV10 relaxation of a molecule in the DFT code, with the learned potential PET-MAD choosing the steps (31 atoms): 31 s on 16 vCPUs (AMD EPYC).", "r²SCAN+rVV10 single point of a molecule in the DFT code, with a search for lower electronic states (31 atoms): 28 s on 16 vCPUs (AMD EPYC).", "r²SCAN+rVV10 relaxation of a molecule in the DFT code, with the learned potential PET-MAD choosing the steps (2 atoms): 13 s on 8 vCPUs (AMD EPYC).", "r²SCAN+rVV10 single point of a molecule in the DFT code, with a search for lower electronic states (2 atoms): 14 s on 8 vCPUs (AMD EPYC).", "search for a layer's weakest molecule with the learned potential PET-MAD and D3(BJ) (190 atoms): 164 s on 16 vCPUs (AMD EPYC).", "rev-vdW-DF2 single point, with a search for lower electronic states, 6 runs (100 to 220 atoms): 679 to 2,576 s each on 16 vCPUs (AMD EPYC, Intel Xeon).", "optB88-vdW single point, with a search for lower electronic states, 6 runs (100 to 220 atoms): 687 to 2,640 s each on 16 vCPUs (AMD EPYC, Intel Xeon).", "RPBE single point, with a search for lower electronic states, 6 runs (100 to 220 atoms): 497 to 1,352 s each on 16 vCPUs (AMD EPYC, Intel Xeon).", "rev-vdW-DF2 single point of a molecule in the DFT code, with a search for lower electronic states (31 atoms): 19 s on 16 vCPUs (AMD EPYC).", "optB88-vdW single point of a molecule in the DFT code, with a search for lower electronic states (31 atoms): 33 s on 16 vCPUs (AMD EPYC).", "RPBE single point of a molecule in the DFT code, with a search for lower electronic states (31 atoms): 12 s on 16 vCPUs (AMD EPYC).", "rev-vdW-DF2 single point of a molecule in the DFT code, with a search for lower electronic states (2 atoms): 14 s on 8 vCPUs (AMD EPYC).", "optB88-vdW single point of a molecule in the DFT code, with a search for lower electronic states (2 atoms): 14 s on 8 vCPUs (AMD EPYC).", "RPBE single point of a molecule in the DFT code, with a search for lower electronic states (2 atoms): 7 s on 8 vCPUs (AMD EPYC).", "r²SCAN+rVV10 single point, with a search for lower electronic states, 3 runs (100 to 190 atoms): 797 to 1,188 s each on 32 vCPUs (AMD EPYC)."]}